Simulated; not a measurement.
{"formula": "SrPd2Zn4", "space_group": "P4_2/mnm", "property": "relaxed structure and formation energy", "method": {"name": "r²SCAN", "program": "dft", "known_error": "On alloys and other crystals with few anions or none in our tests, it missed measured formation enthalpies by 0.05 eV per atom and volumes by 1.5% on average. Its competing phases and elements may have used any of our builds. Put on one zero, their energies agreed within 0.13 meV per atom in nine of ten, but about one magnetic run in fifty ended in another state."}, "notes": ["A learned potential took the relaxation's first steps, and DFT finished it. No distortion of lower symmetry was looked for, except any that an order of spins or orbitals brings, so the crystal may be unstable against one.", "The hull is built from a list of measured and predicted phases of these elements, in the same method. Most of those were relaxed by a learned potential and then loosely by DFT, which in a few left the potential's cell as it was.", "In our tests the cohesive energies of 22 transition metals missed by 0.4 eV per atom on average, and a compound carries its elements' errors in proportion.", "The states at the Fermi level are averaged over about 0.1 eV.", "The formation energy is relative to fcc Sr (ferromagnetic in r²SCAN, unlike the real metal; the moments lower that metal by about 8 meV per Sr atom), fcc Pd (ferromagnetic in r²SCAN, unlike the real metal; the moments lower that metal by about 10 meV per Pd atom) and hcp Zn.", "Our list of phases has no other structure of this formula, so none was compared."], "structure": {"cell": {"a": 7.713, "c": 4.142}, "sites": [["Sr", "2a", 0, 0, 0], ["Pd", "4f", 0.2751, 0.2751, 0], ["Zn", "8i", 0.1454, 0.591, 0]], "relaxed_in": "r²SCAN", "before_relaxation": {"source": "a calculated one from the Alexandria database", "space_group": "P4_2/mnm", "cell": {"a": 7.785, "c": 4.229}, "sites": [["Sr", "2a", 0, 0, 0], ["Pd", "4f", 0.2768, 0.2768, 0], ["Zn", "8i", 0.147, 0.5917, 0]]}}, "values": {"formation_energy_eV_per_atom": -0.5, "energy_above_hull_meV_per_atom": 6, "cohesive_energy_eV_per_atom": 2.77, "band_gap_eV": 0.0, "states_at_fermi_level_per_eV_per_atom": 0.3, "unenhanced_sommerfeld_coefficient_mJ_per_K2_per_mol_of_atoms": 0.71, "density_g_per_cm3": 7.57, "volume_Å3_per_atom": 17.6, "magnetic_order": "none", "dimensions_of_bonding": 3, "is_polar": false, "nearest_neighbours_Å": {"Pd–Zn": 2.59, "Sr–Pd": 3.0}, "neighbours": {"Sr": "6 Pd (2 at 3.00 and 4 at 3.21 Å) and 12 Zn (4 at 3.35 and 8 at 3.50 Å)", "Pd": "6 Zn (4 at 2.59 and 2 at 2.63 Å) and 3 Sr (1 at 3.00 and 2 at 3.21 Å)", "Zn": "3 Pd (2 at 2.59 and 1 at 2.63 Å), 6 Zn (1 at 2.65, 4 at 2.79 and 1 at 2.88 Å) and 3 Sr (1 at 3.35 and 2 at 3.50 Å) [1 more Pd at 3.40 Å]"}, "lowest_mixture_of_other_formulas": [{"formula": "SrPd2Zn3", "space_group": "P6/mmm", "share_of_atoms": 0.784, "formation_energy_eV_per_atom": -0.561, "structure_is_by_analogy": true}, {"formula": "Sr4Zn51", "space_group": "R-3", "share_of_atoms": 0.167, "formation_energy_eV_per_atom": -0.219, "structure_is_from": "the Materials Project"}, {"formula": "PdZn", "space_group": "P4/mmm", "share_of_atoms": 0.049, "formation_energy_eV_per_atom": -0.596, "structure_is_from": "the Materials Project"}], "energy_above_that_mixture_meV_per_atom": 6}, "notes_on_the_results": {"notes": ["The relaxed crystal is itself among the listed phases, one from Alexandria.", "No lower state came from starting with parallel spins."]}, "run_times": {"relaxation_and_ground_state": ["The learned potential PET-MAD, first guess at the structure, which DFT may not use (14 atoms): 16 s on 4 vCPUs (AMD EPYC).", "r²SCAN single point, 5 runs (14 atoms): from 8 s (160 k-points, light settings) to 38 s (160 k-points, spin-polarised, light settings) on 4 vCPUs, summing to 1.8 min.", "r²SCAN relaxation (14 atoms, 160 k-points, 5 steps): 17 s on 4 vCPUs (AMD EPYC 9R45).", "r²SCAN single point with band energies (14 atoms, 180 k-points, bands at 109 k-points): 50 s on 4 vCPUs (Intel Xeon Platinum 8488C).", "Together these used 13 vCPU-minutes."]}}